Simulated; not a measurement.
{"material": "P4/mmm CuAu(001) on I-42m Cu₂CdSiTe₄(001)", "family": "metals on semiconductors and insulators", "design": {"substrate": "Cu2CdSiTe4", "film": "CuAu", "fit": 1}, "method": "One abrupt interface between two stoichiometric slabs in vacuum, at 0 K, with the film strained to the substrate. Indices are on the axes of each space group's standard setting. Each crystal was relaxed beforehand in r²SCAN+rVV10 in VASP. The learned potential PET-MAD ranked its faces and endings, and with D3 chose the arrangement, and but for magnetic metals and some other magnets set the film's thinning and inner displacements and each slab's far face, which DFT holds as they are. r²SCAN+rVV10 in our DFT code (PAW, 480 eV, dipole correction) relaxed up to 6 Å on each side of the interface, and the same atoms of each slab alone, for up to three pairs of endings. The values are those of the pair with the highest work of separation less the cost of its two cuts, which is the potential's less what the bare slabs gain in DFT. Band edges are those of the unstrained bulk crystals in HSE06, plus any spin–orbit shift from r²SCAN in VASP, lined up by the atoms' potentials in each slab's middle, and followed to the interface along any field there.", "check_against_measurements": {"summary": "The barriers were compared with published measurements on 249 pairs, whatever face was measured and with a pair's two barriers related by its measured gap, and were 0.45 eV off for electrons and 0.53 for holes (root mean square), with the largest misses on wide gaps. Their differences between two substrates under one metal beat predicting none, though for electrons only narrowly without the gaps of over 5 eV, but those between two metals on one substrate didn't: they were 0.44 eV off against 0.38, though 70% of those measured at 0.2 eV or more had the right sign. The works were compared with those of 62 pairs, mostly from liquid drops on ceramics or glass and then raised by 28% (the median by which the solid metals' calculated surface energies exceed their liquids' measured surface tensions), and were 0.76 J/m² too high on average, most of all on nitrides, SiC and diamond, and their differences were worse than predicting none (1.04 against 0.54 J/m²). The dipole is unchecked. Where two metals' barriers were calculated to differ by 0.65 eV or more, the measured difference was typically a third of that, so a ranking of metals is the calculation's, and may not hold in real contacts. The 25 electron barriers that were calculated at 0.6 eV or less, with 1.5 eV or more for holes, were 0.5 eV too low on average. About a fifth of the library was added after this comparison: most of its magnets, ordered alloys and semimetals, every crystal of over 24 atoms, and those with Pr, Nd or a noble gas. Eleven electron barriers with those metals, seven of them Cr's, were then 0.77 eV off, or 0.43 without Cr on BN, which was 2.2 eV too low. Three more were stopped unfinished.", "properties": {"electron barrier": {"bar": "missed, with an error in a change of substrate of 0.63 eV, against a bar of 0.40 and 1.31 for predicting no change", "least_change_taken_as_resolved": "0.65 eV"}, "hole barrier": {"bar": "missed, with an error in a change of substrate of 0.80 eV, against a bar of 0.40 and 1.71 for predicting no change", "least_change_taken_as_resolved": "0.8 eV"}}, "failed": {"a barrier's change between two metals on one substrate": "an error of 0.44 eV, against a bar of 0.40 and 0.38 for predicting no change", "work of separation": "an error in a change of 1.04 J/m², against a bar of 0.45 and 0.54 for predicting no change"}}, "warnings": ["Nothing tests how far the two crystals would react in time, or whether this interface could be grown. Other faces, endings or oxygen contents can give very different values."], "caution": "Some of these results are doubtful; see the notes after them.", "substrate": {"formula": "Cu2CdSiTe4", "space_group": "I-42m", "face": "(001)", "cells_in_the_ending": 1, "outer_planes_before_relaxing": "Cu, Te₂ at 1.4 Å, CdSi at 2.9 Å (the cut goes through a plane of Cu₂, and leaves it partly filled, with Cu)", "on_the_relaxed_bare_face": "each element's outermost atom lies at a depth of 0.0 Å for Cu, 0.0 Å for Te, 1.6 Å for Cd and 1.7 Å for Si", "hse06_gap_eV": 1.14, "r2scan_rvv10_gap_without_spin_orbit_coupling_eV": 0.75, "spin_orbit_coupling_included": true, "bare_ionisation_energy_eV": 4.86, "bare_electron_affinity_eV": 3.72}, "film": {"formula": "CuAu", "space_group": "P4/mmm", "face": "(001)", "cells_in_the_ending": 1, "outer_planes_before_relaxing": "Cu, Au at 1.7 Å", "on_the_relaxed_bare_face": "each element's outermost atom lies at a depth of 0.0 Å for Cu and 1.4 Å for Au", "note": "The lattice lengths are the unstrained crystal's, and the bare levels the strained film's.", "bare_work_function_eV": 4.39}, "fit": "9 cells of CuAu(001) on 2 of Cu₂CdSiTe₄(001), with [010] along [110], in 74.9 Å² and 136 atoms; the film is strained by −0.5% and −0.5% in the plane and +1.0% along its normal", "values": {"electron_barrier_eV": 0.42, "hole_barrier_eV": 0.72, "work_of_separation_J_per_m2": 1.44, "shortest_distance_across_A": 2.41, "interface_dipole_eV": 0.25}, "standard_errors": {}, "definitions": {"electron_barrier_eV": "The substrate's conduction edge less the Fermi level.", "hole_barrier_eV": "The Fermi level less the substrate's valence edge.", "work_of_separation_J_per_m2": "The energy to part the interface into two relaxed slabs, with the film still strained.", "shortest_distance_across_A": "The shortest distance between an atom of the substrate and one of the film.", "interface_dipole_eV": "How far joining raises the film's levels against the substrate's, from where a common vacuum level puts them."}, "search": ["the learned potential PET-MAD, with D3's dispersion, relaxed 32 placings of 2 pairs of endings, and has a work of separation of 1.59 J/m² for this one", "Cu₂CdSiTe₄ ends, before relaxing and in one cell of its face, in Cu, Te₂ at 1.4 Å, CdSi at 2.9 Å (the cut goes through a plane of Cu₂, and leaves it partly filled, with Cu)", "CuAu ends, before relaxing and in one cell of its face, in Cu, Au at 1.7 Å"], "other_endings": ["in the same DFT with CuAu ending in Au, Cu at 1.7 Å, which ranks 0.50 J/m² behind: electron barrier 0.68 eV, hole barrier 0.46 eV, dipole +0.62 eV and work of separation 0.95 J/m², with a bare work function of 5.02 eV for CuAu and Au–Cu nearest across (its joined cell's furthest atom, of Cu, moved 0.90 Å; less sure, for a rearranged bare slab)"], "bonding": "shortest distance across 2.41 Å (Cu–Cu, the film's atom first); contacts within 1.17 times their covalent radii and 0.7 Å of both atoms' shortest: Cu–Cu 10.7 per nm² at 2.41–2.52 Å, Cu–Te 12.0 per nm² at 2.51–3.05 Å, Au–Cu 2.7 per nm² at 2.74–2.92 Å", "structure": {"cell_A": [[6.119, 6.119, 0.0], [-6.119, 6.119, 0.0], [0.0, 0.0, 50.4]], "symbols": "Cu Te Te Cd Si Te Te Cu Cu Te Te Cd Si Te Te Cu Cu Te Te Cd Si Te Te Cu Cu Te Te Cd Si Te Te Cu Cu Te Te Cd Si Te Te Cu Cu Te Te Cd Si Te Te Cu Cu Te Te Cd Si Te Te Cu Cu Te Te Cd Si Te Te Cu Au Cu Au Cu Au Cu Au Cu Au Cu Au Cu Au Cu Au Cu Au Cu Au Cu Au Cu Au Cu Au Cu Au Cu Au Cu Au Cu Au Cu Au Cu Au Cu Au Cu Au Cu Au Cu Au Cu Au Cu Au Cu Au Cu Au Cu Au Cu Au Cu Au Cu Au Cu Au Cu Au Cu Au Cu Au Cu Au Cu", "substrate_atoms": 64, "positions_from_the_learned_potential_A": [[3.05, 6.15, 7.67], [1.2, 4.6, 7.68], [-1.18, 7.66, 7.68], [3.05, 3.06, 9.22], [6.12, 6.12, 9.31], [4.69, 4.71, 10.88], [-4.7, 7.52, 10.89], [-0.0, 9.18, 12.23], [3.06, 6.12, 12.23], [-1.65, 7.77, 13.59], [1.65, 4.46, 13.59], [6.12, 6.12, 15.18], [3.06, 3.06, 15.18], [1.65, 1.65, 16.77], [4.46, 4.46, 16.77], [3.06, 6.12, 18.13], [-0.0, 9.18, 18.13], [1.4, 4.71, 19.48], [-1.4, 7.52, 19.48], [3.06, 3.06, 21.08], [6.12, 6.12, 21.08], [4.71, 4.71, 22.67], [1.4, 1.4, 22.67], [-0.0, 9.18, 24.02], [3.06, 6.12, 24.02], [-1.61, 7.76, 25.35], [1.6, 4.48, 25.39], [-6.02, 6.19, 27.09], [-3.01, 9.22, 26.89], [-3.86, 7.41, 28.48], [4.06, 4.92, 28.4], [0.21, 2.44, 29.52], [-3.06, 6.15, 7.67], [1.2, 10.72, 7.68], [-1.18, 1.54, 7.68], [3.05, 9.17, 9.22], [-0.0, 6.12, 9.31], [-1.43, 4.71, 10.88], [1.42, 7.52, 10.89], [-0.0, 3.06, 12.23], [-3.06, 6.12, 12.23], [4.46, 7.77, 13.59], [1.65, 10.58, 13.59], [-0.0, 6.12, 15.18], [3.06, 9.18, 15.18], [1.65, 7.77, 16.77], [-1.65, 4.46, 16.77], [-3.06, 6.12, 18.13], [-0.0, 3.06, 18.13], [1.4, 10.83, 19.48], [4.71, 7.52, 19.48], [3.06, 9.18, 21.08], [-0.0, 6.12, 21.08], [-1.4, 4.71, 22.67], [1.4, 7.52, 22.67], [-0.0, 3.06, 24.02], [-3.06, 6.12, 24.02], [-1.63, 1.64, 25.41], [1.64, 10.59, 25.4], [-0.09, 6.05, 27.06], [3.05, 9.17, 26.99], [1.41, 7.9, 28.61], [-1.58, 4.27, 28.88], [0.29, 10.29, 29.4], [0.28, 10.49, 42.73], [4.36, 4.37, 41.07], [0.29, 10.5, 39.33], [4.36, 4.38, 37.61], [0.28, 10.49, 35.88], [4.4, 4.4, 34.13], [0.32, 10.48, 32.36], [-1.78, 10.37, 30.79], [-3.8, 6.41, 42.73], [0.28, 0.29, 41.07], [-3.79, 6.42, 39.33], [0.28, 0.3, 37.61], [-3.8, 6.42, 35.88], [0.26, 0.3, 34.13], [-3.8, 6.42, 32.45], [-5.81, 6.33, 30.63], [-1.76, 8.45, 42.73], [2.32, 2.33, 41.07], [-1.75, 8.46, 39.33], [2.32, 2.34, 37.61], [-1.76, 8.46, 35.88], [2.27, 2.35, 34.15], [-1.79, 8.43, 32.5], [2.37, 2.42, 30.76], [2.32, 8.45, 42.73], [0.28, 8.45, 41.07], [2.33, 8.46, 39.33], [0.28, 8.46, 37.61], [2.32, 8.46, 35.88], [0.28, 8.5, 34.17], [2.33, 8.46, 32.47], [0.16, 8.32, 30.83], [-1.76, 4.37, 42.73], [-3.8, 4.37, 41.07], [-1.75, 4.38, 39.33], [-3.8, 4.38, 37.61], [-1.76, 4.38, 35.88], [-3.82, 4.38, 34.17], [-1.77, 4.36, 32.49], [-3.72, 4.46, 30.65], [0.28, 6.41, 42.73], [-1.76, 6.41, 41.07], [0.29, 6.42, 39.33], [-1.76, 6.42, 37.61], [0.28, 6.42, 35.88], [-1.77, 6.4, 34.19], [0.3, 6.42, 32.54], [-1.71, 6.39, 30.75], [4.36, 6.41, 42.73], [2.32, 6.41, 41.07], [4.36, 6.42, 39.33], [2.32, 6.42, 37.61], [4.36, 6.42, 35.88], [2.36, 6.42, 34.17], [4.36, 6.41, 32.37], [2.31, 6.45, 30.64], [0.28, 2.33, 42.73], [-1.76, 2.33, 41.07], [0.29, 2.34, 39.33], [-1.76, 2.34, 37.61], [0.28, 2.34, 35.88], [-1.73, 2.31, 34.16], [0.25, 2.33, 32.33], [-1.9, 2.26, 30.69], [2.32, 4.37, 42.73], [0.28, 4.37, 41.07], [2.33, 4.38, 39.33], [0.28, 4.38, 37.61], [2.32, 4.38, 35.88], [0.29, 4.33, 34.17], [2.32, 4.41, 32.43], [0.35, 4.58, 30.76]], "relaxed_positions_A": [[3.05, 6.15, 7.67], [1.2, 4.6, 7.68], [-1.18, 7.66, 7.68], [3.05, 3.06, 9.22], [6.12, 6.12, 9.31], [4.69, 4.71, 10.88], [-4.7, 7.52, 10.89], [0.0, 9.18, 12.23], [3.06, 6.12, 12.23], [-1.65, 7.77, 13.59], [1.65, 4.46, 13.59], [6.12, 6.12, 15.18], [3.06, 3.06, 15.18], [1.65, 1.65, 16.77], [4.46, 4.46, 16.77], [3.06, 6.12, 18.13], [0.0, 9.18, 18.13], [1.4, 4.71, 19.48], [-1.4, 7.52, 19.48], [3.06, 3.06, 21.08], [6.12, 6.12, 21.08], [4.71, 4.71, 22.67], [1.4, 1.4, 22.67], [0.0, 9.18, 24.02], [3.06, 6.12, 24.02], [-1.61, 7.75, 25.36], [1.61, 4.47, 25.38], [-6.04, 6.17, 26.91], [-3.02, 9.2, 26.91], [-4.01, 7.42, 28.5], [4.17, 4.88, 28.41], [0.2, 2.5, 29.67], [-3.06, 6.15, 7.67], [1.2, 10.72, 7.68], [-1.18, 1.54, 7.68], [3.05, 9.17, 9.22], [-0.0, 6.12, 9.31], [-1.43, 4.71, 10.88], [1.42, 7.52, 10.89], [0.0, 3.06, 12.23], [-3.06, 6.12, 12.23], [4.46, 7.77, 13.59], [1.65, 10.58, 13.59], [0.0, 6.12, 15.18], [3.06, 9.18, 15.18], [1.65, 7.77, 16.77], [-1.65, 4.46, 16.77], [-3.06, 6.12, 18.13], [0.0, 3.06, 18.13], [1.4, 10.83, 19.48], [4.71, 7.52, 19.48], [3.06, 9.18, 21.08], [0.0, 6.12, 21.08], [-1.4, 4.71, 22.67], [1.4, 7.52, 22.67], [0.0, 3.06, 24.02], [-3.06, 6.12, 24.02], [-1.65, 1.66, 25.36], [1.67, 10.57, 25.35], [-0.06, 6.06, 27.06], [3.09, 9.2, 27.02], [1.44, 7.88, 28.69], [-1.53, 4.35, 28.95], [0.32, 10.25, 29.51], [0.28, 10.5, 42.86], [4.36, 4.38, 41.2], [0.28, 10.5, 39.46], [4.36, 4.38, 37.74], [0.28, 10.5, 36.01], [4.4, 4.41, 34.24], [0.32, 10.48, 32.42], [-1.8, 10.36, 30.83], [-3.8, 6.42, 42.86], [0.28, 0.3, 41.2], [-3.8, 6.42, 39.46], [0.28, 0.3, 37.74], [-3.8, 6.42, 36.01], [0.26, 0.3, 34.24], [-3.81, 6.42, 32.53], [-5.81, 6.34, 30.71], [-1.76, 8.46, 42.86], [2.32, 2.34, 41.2], [-1.76, 8.46, 39.46], [2.32, 2.34, 37.74], [-1.76, 8.46, 36.01], [2.27, 2.35, 34.26], [-1.78, 8.43, 32.58], [2.41, 2.38, 30.82], [2.32, 8.46, 42.86], [0.28, 8.46, 41.2], [2.32, 8.46, 39.46], [0.28, 8.46, 37.74], [2.32, 8.46, 36.01], [0.27, 8.51, 34.3], [2.31, 8.47, 32.55], [0.13, 8.26, 30.87], [-1.76, 4.38, 42.86], [-3.8, 4.38, 41.2], [-1.76, 4.38, 39.46], [-3.8, 4.38, 37.74], [-1.76, 4.38, 36.01], [-3.83, 4.39, 34.28], [-1.76, 4.37, 32.58], [-3.7, 4.47, 30.73], [0.28, 6.42, 42.86], [-1.76, 6.42, 41.2], [0.28, 6.42, 39.46], [-1.76, 6.42, 37.74], [0.28, 6.42, 36.01], [-1.79, 6.41, 34.31], [0.3, 6.42, 32.68], [-1.7, 6.4, 30.84], [4.36, 6.42, 42.86], [2.32, 6.42, 41.2], [4.36, 6.42, 39.46], [2.32, 6.42, 37.74], [4.36, 6.42, 36.01], [2.38, 6.41, 34.28], [4.37, 6.41, 32.43], [2.3, 6.48, 30.73], [0.28, 2.34, 42.86], [-1.76, 2.34, 41.2], [0.28, 2.34, 39.46], [-1.76, 2.34, 37.74], [0.28, 2.34, 36.01], [-1.73, 2.31, 34.26], [0.25, 2.34, 32.4], [-1.94, 2.3, 30.77], [2.32, 4.38, 42.86], [0.28, 4.38, 41.2], [2.32, 4.38, 39.46], [0.28, 4.38, 37.74], [2.32, 4.38, 36.01], [0.29, 4.32, 34.29], [2.32, 4.41, 32.49], [0.36, 4.65, 30.84]], "largest_force_eV_per_A": 0.02}, "notes_on_the_results": {"known_limit": "Against measurements of liquid metals on crystals with a gap, this method's works of separation did worse than predicting no change. They are those of ideal, clean faces, and can be many times the measured ones, above all on diamond, SiC and nitrides. Our DFT code often warns that a k-mesh, which is shifted off Γ, lacks the crystal's symmetry. For 107 bulk crystals with that warning, the HSE06 gaps were within 0.1 eV of VASP's. Its effect on the slabs is untested. ", "warnings": ["Cu₂CdSiTe₄'s bare levels, and so the dipole, are those of its partly filled plane, and may be far from a real surface's. So may the line-up, where the crystals hardly bond.", "Alone, the slab of Cu₂CdSiTe₄ has rearranged, moving an atom of Cu by 1.3 Å. Its bare levels are that slab's, and the work is measured against it.", "The calculated cell of CuAu differs in shape from its measured one by over 5%, so the fit and the strains may not be the real crystal's."]}, "run_times": ["structure search with the learned potential PET-MAD and D3 (136 atoms): 210 s on 16 vCPUs (AMD EPYC).", "r²SCAN+rVV10 potentials and edges of a bulk crystal in our DFT code (8 atoms): 8 s on 16 vCPUs (AMD EPYC).", "HSE06 band edges of a bulk crystal in our DFT code (8 atoms): 15 s on 16 vCPUs (AMD EPYC).", "r²SCAN+rVV10 relaxation of a slab in our DFT code, 5 runs (64 to 136 atoms): 64 to 1,043 s each on 16 vCPUs (Intel Xeon).", "r²SCAN+rVV10 single point of a slab in our DFT code, 5 runs (64 to 136 atoms): 81 to 644 s each on 16 vCPUs (AMD EPYC, Intel Xeon)."]}